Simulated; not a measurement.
{"formula": "BaNbO2N", "space_group": "P4mm", "property": "large polarons", "method": {"name": "r²SCAN, by Fröhlich's model and Feynman's solution of it, from the band masses, the Born charges and the vibrations at Γ", "program": "dft", "known_error": "In our tests on six simple semiconductors and halides, the electrons' coupling lay within 20% of the value that follows from measurements in five (listed by Devreese, arXiv:cond-mat/0004497) and was half of it in CuCl (whose measured phonon we took from memory), and holes, edges of d or f bands and compounds of Pb, Bi or Po weren't tested."}, "notes": ["Masses are in electron masses, at the polar phonons' energy from each band edge, and α is the Fröhlich coupling. The model leaves out short-range forces, which can trap a carrier whatever its α.", "Here k is in the reciprocal vectors of the cell that is given.", "The remaining notes are on the crystal's structure and ground state.", "The gap in r²SCAN is typically 20 to 30% too narrow, by our tests."], "caution": "Some of these results are doubtful; see the notes after them.", "structure": {"cell": {"a": 4.051, "c": 4.468}, "sites": [["Ba", "1a", 0, 0, 0], ["Nb", "1b", 0.5, 0.5, 0.4876], ["O", "2c", 0.5, 0, 0.5597], ["N", "1b", 0.5, 0.5, 0.0855]], "relaxed_in": "r²SCAN", "starting_structure": "a calculated one from the Open Quantum Materials Database"}, "values": {"electron_frohlich_coupling": 1.9, "electron_polaron_binding_meV": 130, "electron_polaron_mass_m_e": 0.96, "hole_frohlich_coupling": null, "hole_polaron_binding_meV": null, "hole_polaron_mass_m_e": null, "mean_longitudinal_polar_phonon_meV": 68}, "ground_state": {"method": "r²SCAN", "program": "dft", "energy_above_hull_meV_per_atom": 25, "magnetic_order": "none"}, "notes_on_the_results": {"notes": ["ε∞ is 5.36 and ε₀ is 35.8, and 1/ε∞ − 1/ε₀, as a mean over directions, is 0.156. The longitudinal polar modes that screen most lie between 34 and 109 meV. One mean stands for them only roughly.", "Electrons, at Γ: the conductivity mass is 0.58, and α uses ⟨√m⟩² = 0.73. Summed over the polar modes, α is 1.90, and with a mean phonon of 66 meV the length √(ħ/2mω) is 8.9 Å. The polaron is bound by 130 meV, and its mass is 0.96. With the band's anisotropy, the coupling is taken to add to the polaron's mass as α = 2.49 would in a round band. By direction and band, the masses run from about 0.39 to 5.2 or more, so one mass stands for them only roughly.", "Holes, at a point near k = (0.43, 0.24, 0): the conductivity mass is 0.67, and α uses ⟨√m⟩² = 1.2. Summed over the polar modes, α is 2.47, and with a mean phonon of 71 meV the length √(ħ/2mω) is 6.7 Å. The polaron is bound by 181 meV, and its mass is 1.9. With the band's anisotropy, the coupling is taken to add to the polaron's mass as α = 4.27 would in a round band. By direction and band, the masses run from about 0.23 to 5.5 or more, so one mass stands for them only roughly. None of these numbers for the holes counts as a value, since in r²SCAN another valley at a point near k = (0.5, 0.39, 0.5), or a flat stretch of the band, lies within 0.05 eV of their edge, and the model leaves that out.", "The remaining notes are on the crystal's structure and ground state.", "The crystal lies 25 meV per atom above another structure of this formula, one from our own calculations in space group Pmc2_1."]}, "run_times": {"this_property": ["r²SCAN DFPT Γ-point phonons, permittivity and Born charges with their ground state (5 atoms, 192 k-points, further k-points of its own for the field's response): 41 s on 4 vCPUs (AMD EPYC).", "r²SCAN single point with band energies, 6 runs (5 atoms, 128 k-points): from 4 s (bands at 7 k-points) to 8 s (bands at 197 k-points) on 4 vCPUs (AMD EPYC), summing to 37 s.", "Together these used 5.2 vCPU-minutes."]}}